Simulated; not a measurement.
{"formula": "SrCaZn2Ga2", "space_group": "P-3m1", "property": "optical response and colour of a metal", "method": {"name": "r²SCAN", "program": "dft", "known_error": "In our tests on 21 metals, its reflectance near 633 nm missed the measured one by 4 percentage points in the median, but by 19 to 28 in copper, TiN and AuAl₂, and in an earlier test by 38 in VN."}, "notes": ["The spectrum is that of independent particles, without local fields or spin–orbit coupling. The free electrons' damping isn't calculated, but taken as 0.1 eV. The transitions between bands are smeared by 0.1 eV, and their lifetimes, which would smooth peaks and dips, are left out.", "A reflectance is a flat surface's at normal incidence, and the colour is that of its mirror reflection in daylight. They and ε are means over polarisations. The film is free-standing and has that mean ε, and the sunlight is AM1.5G. The sphere is far smaller than the wavelength, and a value for a range is a mean over photon energy. The dip is the lowest clear local minimum from 390 to 750 nm, and its place is only rough.", "The lowest plasmon is taken as the first energy at which ε₁ rises through zero with an ε₂ under 2, or under 5 if that zero is sharp. The strongest peak of energy loss can lie far higher. Over 8 eV ε₁ often grazes zero, so the plasmon can be many eV wide, and another zero could have counted. Its energy hasn't been tested against measurement."], "values": {"unscreened_plasma_energy_of_free_electrons_eV": 3.92, "least_unscreened_plasma_energy_over_polarisations_eV": 3.86, "polarisation_of_plasmon_and_onset": "none, as they are those of the mean ε", "lowest_plasmon_eV": 12.22, "interband_onset_eV": null, "reflectance_percent": {"450 nm": 45, "550 nm": 63, "633 nm": 63, "650 nm": 62}, "permittivity_at_633_nm": {"ε1": -7.3, "ε2": 22}, "dip_in_reflectance": {"wavelength_nm": 410, "reflectance_percent": 42}, "interband_ε2": {"0.5 eV": 13, "0.75 eV": 22, "1 eV": 20, "1.25 eV": 33, "1.5 eV": 28, "2 eV": 21, "3 eV": 9.4, "5 eV": 4.5}, "plasmonic_quality_−ε1/ε2_at_633_nm": 0.33, "colour_CIELAB": {"L*": 83, "a*": -5, "b*": 14, "C*": 15}, "sunlight_absorbed_by_an_opaque_piece_percent": 42, "daylight_through_a_10_nm_film_percent": 27, "width_of_hyperbolic_range_eV": 0.0, "absorption_of_a_small_sphere_in_water_um2_per_um3": {"400 to 700 nm": 22, "700 to 1350 nm": 4.7}, "mean_interband_ε2_from_800_to_2500_nm": 24}, "structure": {"cell": {"a": 4.532, "c": 7.626}, "sites": [["Sr", "1a", 0, 0, 0], ["Ca", "1b", 0, 0, 0.5], ["Zn", "2d", "1/3", "2/3", 0.2943], ["Ga", "2d", "1/3", "2/3", 0.71]], "relaxed_in": "r²SCAN", "starting_structure": "a calculated one from the Alexandria database"}, "ground_state": {"method": "r²SCAN", "program": "dft", "energy_above_hull_meV_per_atom": 0, "magnetic_order": "none"}, "notes_on_the_results": {"notes": ["The mean ε₁ first rises through zero at 0.70 eV, but with an ε₂ of 23 that is too damped to count as a plasmon. The lowest zero that is sharp, or has little loss, is the plasmon at 12.22 eV. By axis, the lowest plasmons are: none under 8 eV (a zero at 0.70 eV is too damped) across c and 5.39 eV (a zero at 0.71 eV is too damped) along c.", "Up to 8 eV, the mean ε₂ of the transitions between bands has local peaks of 34 at 1.3 eV and 11 at 3.7 eV. It is already over 1 at 0.3 eV, the lowest energy that is looked at, so no onset is given. A clear window, in which it stays under 1 just above the plasmon, is looked for only where the plasmon lies under 5 eV.", "The absorption of a small sphere of it in water has no strong, clear peak between 0.5 and 5 eV, but rises to 111 μm² per μm³ by 5 eV. The sphere's plasmon needs ε₁ near −3.5 and a small ε₂.", "From 3.12 eV to 3.57 eV, ε₁ is negative for one polarisation and positive for another, and that is the widest of several such stretches. But to count as hyperbolic it has to be larger in size than ε₂ in both, and no such range is 0.05 eV wide. Within that stretch it comes nearest at 3.40 eV, where ε is 0.39 + 11i across c and −4.4 + 8.7i along c."]}, "run_times": {"this_property": ["r²SCAN single point with independent-particle optics (6 atoms, 450 k-points, 85 bands, k·p interpolation between the k-points): 55 s on 4 vCPUs (AMD EPYC)."]}}